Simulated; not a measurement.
{"formula": "Hf3ZnN", "space_group": "Cmcm", "property": "orbital make-up of the electronic states", "method": {"name": "r²SCAN, with Löwdin's projections of the states", "program": "our DFT code", "known_error": "In our tests on 61 crystals, our DFT code and VASP agreed within 0.05 eV on a centre and 1 point on a share nine times in ten, but another choice of orbitals often changes a share by 10 to 60% of itself, and typically moves a centre by 0.1 eV, or by 0.3 for an early metal's d and 0.7 for a metal's p."}, "notes": ["Our DFT code projects the states on free atoms' orbitals, made orthogonal by Löwdin's method, and our own script averages over energy, so counts and shares are approximate.", "A shell's centre is the mean energy of the middle 80% of its filled states, over all its element's atoms, and its marks are the means around their 10% and 90% points. Its count includes its share of the bonds, so a formally empty shell has one too.", "What a shell has below the lowest energy that is counted, as in the 2s bands of N, O and F, is left out, so its count can be short.", "In our tests against measurement (in arXiv:1505.05245 and arXiv:2007.11150), r²SCAN put the d states of Zn and Cd 1.6 to 3.2 eV too high.", "Energies are from the Fermi level, and states are counted down to −12 eV, or −17 for Zn 3d. A shell may have gaps between its marks, so its centre is a mean and needn't be a level. Weight in a distant band can pull a mark far out, and the centre too.", "Densities of states are of both spins, and are converged to about 5%, except beside narrow peaks and in dips. Those at the Fermi level are averaged over about 0.1 eV, so beside a steep edge they take in its tail.", "The rest of the states lies in shells that aren't named, such as most elements' outer s, or in no orbital, as between the atoms. Most metals' empty p shells aren't projected on, so their neighbours' counts and shares take in part of that weight.", "These states are calculated without spin–orbit coupling, which would split Hf 5d."], "values": {"filled_shells": {"Hf 5d": {"electrons_per_atom": 3.0, "centre_eV": -2.25, "lower_mark_eV": -6.0, "upper_mark_eV": -0.4}, "Zn 3d": {"electrons_per_atom": 9.9, "centre_eV": -7.32, "lower_mark_eV": -7.4, "upper_mark_eV": -7.2}, "N 2p": {"electrons_per_atom": 4.1, "centre_eV": -5.37, "lower_mark_eV": -6.6, "upper_mark_eV": -3.5}}, "states_at_the_fermi_level_per_eV_per_atom": 0.61, "mean_states_per_eV_per_atom_in_ranges_from_the_fermi_level": {"−1.5 to 0 eV": 0.64, "−0.3 to 0 eV": 0.57, "0 to 0.3 eV": 0.52, "0 to 1.5 eV": 0.46}, "shares_at_the_fermi_level_percent": {"Hf 5d": 83, "N 2p": 2, "Zn 3d": 1, "the rest": 14}, "states_at_the_fermi_level_per_eV_per_atom_of_its_element": {"Hf 5d": 0.85, "Zn 3d": 0.035, "N 2p": 0.048}}, "structure": {"cell": {"a": 3.314, "b": 11.222, "c": 8.762}, "sites": [["Hf", "4c", 0, 0.0483, 0.25], ["Hf", "8f", 0, 0.3713, 0.0468], ["Zn", "4c", 0, 0.7463, 0.25], ["N", "4a", 0, 0, 0]], "relaxed_in": "r²SCAN", "starting_structure": "a calculated one from the Materials Project"}, "ground_state": {"method": "r²SCAN", "program": "our DFT code", "energy_above_hull_meV_per_atom": 0, "magnetic_order": "none"}, "notes_on_the_results": {"notes": ["Within 1.5 eV of the Fermi level the density of states, per eV and atom and averaged over about 0.1 eV, is highest (0.92) at −1.15 eV. It stays above half of that from −2.03 to +0.42 eV. Within 1.5 eV of the Fermi level it is lowest (0.38) at +0.70 eV."]}, "run_times": {"this_property": ["Our DFT code, r²SCAN single point with density of states (10 atoms, 484 k-points, 3,528-point k-mesh for the density of states): 54 s on 16 vCPUs (AMD EPYC)."]}}